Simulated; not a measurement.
{"formula": "Ti2PdPt", "space_group": "Cmmm", "property": "electric field gradients and quadrupole couplings", "method": {"name": "r²SCAN", "program": "our DFT code", "known_error": "These runs use our DFT code's usual PAW data, as the ground state did."}, "notes": ["The gradients are for atoms at rest. Vzz is the tensor's principal value of largest size. A coupling is the size of eQVzz/h, for the isotope's tabulated quadrupole moment Q (Stone, IAEA, INDC(NDS)-0833, 2021).", "Spin–orbit coupling is left out, which can move the gradients at and beside Pt. In our tests it moved some heavy elements' by next to nothing, and Bi's in Bi₂Se₃ by over half.", "We haven't compared a gradient at Pt with measurement, so the known error doesn't cover it.", "The gradients are those of the magnetic state, whose order, uneven filling of the orbitals or slight distortion can give a site a gradient or an asymmetry that the structure's symmetry forbids. Where it makes a site's atoms differ, the largest is given. An NQR line leaves out the hyperfine field of that order, which would split it.", "The remaining notes are on the crystal's structure and ground state.", "r²SCAN can give a metal moments that are too large, or that the real one lacks, and can choose the wrong order."], "caution": "Some of these results are doubtful; see the notes after them.", "structure": {"cell": {"a": 5.658, "b": 7.695, "c": 2.829}, "sites": [["Ti", "4e", 0.25, 0.25, 0], ["Pd", "2c", 0.5, 0, 0.5], ["Pt", "2d", 0, 0, 0.5]], "relaxed_in": "r²SCAN", "starting_structure": "a calculated one from the Alexandria database"}, "values": {"sites": {"Ti": {"Vzz_1e21_V_per_m2": 1.55, "asymmetry": 0.57, "isotope": "49Ti", "quadrupole_coupling_size_MHz": 9.23, "highest_NQR_line_MHz": 1.91}, "Pd": {"Vzz_1e21_V_per_m2": -1.07, "asymmetry": 0.21, "isotope": "105Pd", "quadrupole_coupling_size_MHz": 17.0, "highest_NQR_line_MHz": 5.06}, "Pt": {"Vzz_1e21_V_per_m2": -6.42, "asymmetry": 0.5, "Vzz_axis": "along b"}}}, "ground_state": {"method": "r²SCAN", "program": "our DFT code", "energy_above_hull_meV_per_atom": 24, "magnetic_order": "antiferromagnetic"}, "notes_on_the_results": {"notes": ["By Löwdin's projections in our DFT code, Pt's d orbitals hold 8.91 electrons, and dxy + dx²−y² − (dxz + dyz)/2 − dz² is +0.02, with z along the axis of Vzz. These counts move charge from anions to cations, so they compare only between sites with like neighbours, and to about 0.03 electron. A positive imbalance makes Vzz more positive, but uneven p orbitals, which aren't counted, often outweigh it.", "The gradient at Pd and Pt is what is left of large parts that cancel. In our repeats of gradients over 0.3 × 10²¹ V/m² that passed our other checks, our DFT code's and VASP's sizes differed by over a quarter at 3 of 36 sites of Pd.", "At Ti and Pd, a coarser mesh of k-points may change the gradient by up to a quarter, or by 0.04 × 10²¹ V/m² where it is small."]}, "run_times": {"this_property": ["Our DFT code, r²SCAN single point with electric field gradients (8 atoms, 3,240 k-points, spin-polarised): 78 s on 16 vCPUs (Intel Xeon).", "Our DFT code, r²SCAN single point with electric field gradients on a coarser k-mesh as a check (8 atoms, 1,440 k-points, spin-polarised): 73 s on 16 vCPUs (Intel Xeon).", "Our DFT code, r²SCAN single point (8 atoms, 1,728 k-points, spin-polarised): 98 s on 16 vCPUs (AMD EPYC).", "Together these used 66 vCPU-minutes."]}}